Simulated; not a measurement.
{"formula": "HgInAsSe", "space_group": "R3m", "property": "surface energy and work function", "of": {"face": "(1 1 -2 0)", "termination": "HgInAsSe, with HgInAsSe at 2.16 Å beneath it as cut"}, "method": {"name": "r²SCAN+rVV10 on a slab", "program": "dft", "known_error": "In our r²SCAN tests, work functions were 0.2 eV too low on average and up to 0.7 (37 faces of 16 crystals), and five elements' mean surface energies within 21% of measurement; compounds' are untested."}, "notes": ["The surface stress is rough: in our test on one face of a metal, it went from 0.8 to 1.9 N/m with the mesh and the thickness.", "The cut breaks 3.8 Hg–Se (2.71 Å) and 3.8 In–As (2.62 Å) bonds per nm², for the two new faces together.", "The slab is bare and stoichiometric. A learned potential (PET-OMat) chose its cut and starting positions, from which r²SCAN+rVV10 relaxed it. A reconstruction may have been missed, and no other thickness was tried.", "The values leave out spin–orbit coupling."], "caution": "Some of these results are doubtful; see the notes after them.", "structure": {"cell": {"a": 4.311, "c": 21.274}, "sites": [["Hg", "3a", 0, 0, 0], ["In", "3a", 0, 0, 0.4926], ["As", "3a", 0, 0, 0.1207], ["Se", "3a", 0, 0, 0.6159]], "relaxed_in": "r²SCAN+rVV10", "starting_structure": "a calculated one, made by putting other elements into a structure from the Materials Project or the Crystallography Open Database and relaxing it with the learned potential PET-OMat", "slab": {"atoms": 28, "thickness_A": 15.1, "surface_cell": {"a": 7.47, "b": 7.52, "gamma": 70.7}}}, "values": {"surface_energy_J_per_m2": 0.48, "work_function_eV": null, "tensile_surface_stress_averaged_over_directions_N_per_m": 0.5, "outer_atoms_move_out_from_slab_middle_A": {"In": -0.52, "As": 0.31, "Se": 0.18, "Hg": -0.58}}, "ground_state": {"method": "r²SCAN+rVV10", "program": "dft", "energy_above_hull_meV_per_atom": 24, "magnetic_order": "none"}, "notes_on_the_results": {"notes": ["The crystal has next to no gap, but the slab has one of 0.65 eV, and its Fermi level is taken at the middle of that. So its levels are unreliable, and aren't given as values.", "The remaining notes are on the crystal's structure and ground state.", "The ground state's bands, in r²SCAN+rVV10, touch or overlap only slightly, and that functional can close a real gap."]}, "run_times": {"this_property": ["The learned potential PET-OMat, first guess at the structure, which DFT may not use (4 atoms): 7 s on 4 vCPUs (AMD EPYC).", "The learned potential PET-OMat, screening and relaxations of candidate slabs, 3 runs (at most 112 atoms): from 46 s (1 face) to 3.4 min (12 faces) on 16 vCPUs (AMD EPYC), summing to 5.0 min.", "r²SCAN+rVV10 relaxation in a fixed cell, 5 runs (cell with vacuum): from 40 s (16 atoms, 45 k-points, 5 steps) to 3.5 min (32 atoms, 25 k-points, 11 steps) on 16 vCPUs (AMD EPYC), summing to 8.2 min.", "r²SCAN+rVV10 single point, 7 runs: from 43 s (16 atoms, 104 k-points, cell with vacuum) to 2.0 min (32 atoms, 56 k-points, cell with vacuum) on 16 vCPUs (AMD EPYC), summing to 7.5 min.", "r²SCAN+rVV10 single point, 2 runs (4 atoms): 66 s (1,872 k-points) and 4.0 min (1,984 k-points) on 4 vCPUs (AMD EPYC).", "r²SCAN+rVV10 single point with band energies, 2 runs (bands at 20 k-points, cell with vacuum): 1.7 min (28 atoms, 64 k-points) and 2.8 min (32 atoms, 56 k-points) on 16 vCPUs (AMD EPYC).", "Together these used 7.1 vCPU-hours.", "These runs were for 5 cuts of its faces together."]}}